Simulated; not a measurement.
{"material": "amorphous Ta₇₃La₂₇ oxide", "nominal_atomic_percent": {"La": 8.36, "O": 69.04, "Ta": 22.6}, "how_its_cells_were_made": "The learned potential PET-MAD-S 1.6 cooled 6 melts of about 98 atoms (starting temperature 4300 to 4500 K) at 94 to 99 K/ps, with its pressure corrected to DFT's, to 45% of their starting temperature, and then to 300 K in a few ps. VASP, in r²SCAN+rVV10 without spin, then relaxed each glass's atoms and volume at 0 K. Springs kept the hot anions from pairing. So fast a quench leaves more disorder than a real glass has, and the composition may really crystallise or unmix.", "cell": "Number 3 of 6. One cell's values scatter about the glass's.", "atoms_in_the_cell": {"La": 9, "O": 71, "Ta": 23}, "structure": {"method": "A learned potential's quench, last relaxed in r²SCAN+rVV10 by our DFT code.", "cubic_cell_side_angstrom": 11.387, "positions_angstrom": {"La": [[4.7, 5.5, 8.19], [6.2, 4.04, 11.18], [11.0, 8.49, 7.31], [6.92, 2.56, 6.85], [8.39, 6.25, 6.04], [2.52, 0.84, 0.02], [10.79, 3.76, 5.3], [5.4, 7.67, 2.47], [9.89, 2.5, 0.57]], "O": [[3.91, 3.33, 4.39], [9.93, 5.81, 1.18], [9.93, 11.36, 0.74], [10.68, 5.91, 6.19], [3.65, 8.03, 9.15], [5.62, 0.89, 8.14], [6.47, 8.43, 7.64], [4.75, 8.49, 0.26], [8.88, 4.64, 3.98], [5.37, 9.0, 4.34], [8.9, 8.59, 5.81], [11.24, 3.7, 7.77], [4.08, 5.98, 5.96], [8.27, 10.49, 3.75], [1.98, 7.75, 4.24], [9.06, 7.42, 8.26], [0.84, 8.85, 1.82], [4.37, 3.18, 6.9], [2.45, 4.93, 8.72], [8.08, 3.84, 1.77], [1.15, 10.35, 11.17], [5.6, 2.42, 1.45], [4.53, 11.18, 0.5], [2.34, 2.08, 7.73], [7.36, 0.02, 0.09], [10.52, 1.64, 9.71], [1.61, 7.11, 10.82], [3.71, 2.53, 10.36], [7.0, 6.22, 1.18], [0.73, 1.99, 1.11], [5.25, 0.5, 3.49], [2.78, 1.37, 2.55], [3.22, 6.86, 1.5], [11.15, 9.14, 4.62], [8.67, 7.27, 3.5], [6.72, 9.61, 1.71], [3.55, 0.83, 5.56], [1.23, 2.24, 4.73], [3.8, 5.84, 3.65], [1.64, 6.88, 6.77], [8.63, 4.27, 7.52], [6.32, 11.15, 5.91], [10.6, 4.44, 10.31], [5.64, 3.4, 8.95], [4.33, 5.67, 10.65], [6.34, 4.92, 6.27], [3.49, 3.79, 1.83], [8.21, 1.28, 2.37], [5.34, 10.07, 9.39], [1.6, 9.56, 7.91], [0.02, 6.47, 8.99], [10.22, 10.05, 9.84], [8.72, 2.31, 5.2], [9.58, 9.32, 1.95], [2.99, 10.19, 3.86], [4.27, 9.95, 6.83], [1.8, 4.41, 6.08], [8.0, 10.65, 8.32], [10.51, 7.85, 11.17], [6.72, 6.08, 9.39], [6.44, 5.83, 3.74], [3.24, 0.18, 9.15], [7.41, 8.78, 10.62], [1.31, 5.15, 3.69], [6.31, 3.11, 4.08], [10.65, 10.98, 7.27], [8.77, 1.75, 8.01], [0.43, 11.19, 3.15], [1.06, 5.12, 0.86], [10.48, 2.52, 3.1], [8.29, 3.31, 10.3]], "Ta": [[7.47, 7.74, 9.12], [5.91, 10.15, 11.3], [4.68, 10.63, 4.81], [3.47, 7.24, 10.93], [1.31, 9.39, 3.48], [9.58, 3.35, 8.87], [3.29, 9.81, 8.43], [2.78, 2.45, 5.96], [4.12, 2.05, 8.66], [5.24, 4.85, 4.72], [4.51, 2.15, 2.86], [11.3, 6.13, 11.0], [0.94, 5.31, 7.81], [2.43, 5.24, 2.12], [6.29, 10.44, 7.67], [8.44, 5.73, 2.24], [0.79, 1.58, 2.95], [9.75, 0.13, 8.7], [9.31, 8.99, 4.05], [8.28, 10.82, 1.75], [10.91, 9.67, 0.27], [8.15, 2.79, 3.52], [2.33, 6.12, 5.13]]}}, "density": {"method": "The volume that VASP's r²SCAN+rVV10 gave after the learned potential's quench.", "known_error": "It was 4% from the measured density (root mean square) in 45 oxide glasses and dense films.", "g_per_cm3": 7.36}, "thermal_conductivity": {"method": "Calculated by the harmonic theory of Allen and Feldman, in r²SCAN+rVV10 without spin, by our plane-wave PAW DFT code. That relaxed the cell's atoms again at its volume, to 0.003 eV/Å, and found its force constants by perturbation theory, at 500 eV and Γ. They were interpolated to 4×4×4 wavevectors, with the long-ranged forces of the Born charges. A mode's diffusivity sums its couplings to the others by the heat flux, and we gave that sum's delta function a Gaussian's standard deviation of 0.99 meV, which is four spacings of the lower half of the modes. The modes have Bose–Einstein statistics, and the structure is frozen at every temperature. Anharmonicity, the long free paths of sound waves, any electrons' heat and a film's interfaces are left out.", "known_error": "It usually reads low, and it failed its check on films. For about 55 bulk oxide glasses at room temperature, it gave a median 0.8 of the measured value, and 0.65 to 1.1 for eight in ten. About a quarter of those were measured as diffusivities, which we multiplied by our own heat capacities. For 19 oxide and nitride films the median was 0.8 too, but that range was 0.5 to 1.6, and it predicted the changes between one laboratory's films no better than assuming none. In–Zn and In–Ga–Zn oxides read 0.45 to 0.75, and no oxide of Hf or Zr could be checked. Other temperatures are nearly unchecked, and the cold values can be much lower still, as Si₃N₄'s was at 100 K.", "cautions": ["Some of these results are doubtful; see the notes after them."], "at_300_k_w_per_m_k": 0.654, "along_x_y_and_z_at_300_k_w_per_m_k": [0.672, 0.643, 0.649], "by_temperature_w_per_m_k": {"100 K": 0.355, "150 K": 0.47, "200 K": 0.551, "250 K": 0.611, "300 K": 0.654, "400 K": 0.711, "500 K": 0.744, "600 K": 0.764}, "notes_on_the_results": {"cautions": ["In this cell, some interpolated modes away from Γ are imaginary, and are left out."]}}, "dielectric_response": {"method": "Perturbation theory in r²SCAN+rVV10 by our DFT code, on a shifted 2×2×2 mesh, with the ions' part from the harmonic modes at Γ. One soft mode can dominate that part in a cell.", "known_error": "These weren't themselves checked against measurements. In 356 oxide cells both constants were a median 2% above those of a method in VASP, whose static constant erred by about 25% against measured oxides. That one was 1.6 to 1.8 times too high for five of nine films with much La or Zr, and only 0.4 to 0.6 of the four highest measured constants, those of Nb₂O₅, SrTa₂O₆, LaLuO₃ and a bismuth borate.", "electronic_dielectric_constant": 4.18, "static_dielectric_constant": 19.5, "mean_born_charges_e": {"La": 4.43, "O": -2.42, "Ta": 5.74}}, "run_times": ["r²SCAN+rVV10 relaxation, perturbation theory with a field and Allen–Feldman sums in our DFT code (103 atoms): 670 s on 16 vCPUs (AMD EPYC)."]}